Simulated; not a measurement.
{"formula": "K2NaCuF6", "space_group": "Fm-3m", "property": "dielectric response", "method": {"name": "r²SCAN finite displacements for the vibrations and the Born charges, by forces and Berry phases, and HSE06 perturbation theory for the electronic permittivity, at 0 K, in its magnetic order and averaged over that order's domains", "program": "dft", "known_error": "In our tests of this method on magnetic insulators in which HSE06 gave a value, most of them with a U, the electronic permittivity was typically 5% from the measured one (12 crystals, whose mean errors reached 10%), and the static one typically 7% (15, many measured at room temperature, whose mean errors reached 21%)."}, "notes": ["Perturbation theory here doesn't take r²SCAN with spin, so the electronic permittivity is HSE06's, on the same structure.", "The indices and the reflectance, at normal incidence, hold well below the gap and above the vibrations, and the polarisability is by Clausius and Mossotti's relation.", "Tensors have x along a and y in the plane of a and b, and a Born tensor is that of the atom at its site's listed position, with a row for each direction of the field.", "The listed frequencies are harmonic, at Γ and transverse, with each degenerate set given once. Stability away from Γ wasn't calculated.", "The remaining notes are on the crystal's structure and ground state.", "r²SCAN can choose the wrong magnetic order, or give one to a crystal that really has none."], "caution": "The crystal's structure or ground state is in some doubt; see the notes after the results.", "values": {"static_permittivity": 6.51, "electronic_permittivity": 2.26, "ionic_permittivity": 4.25, "refractive_index": 1.5, "principal_refractive_indices": [1.505, 1.505, 1.505], "birefringence": 0.0, "reflectance_below_the_gap": 0.041, "electronic_polarisability_Å3_per_formula_unit": 9.71, "static_permittivity_tensor": [[6.51, 0, 0], [0, 6.51, 0], [0, 0, 6.51]], "electronic_permittivity_tensor": [[2.26, 0, 0], [0, 2.26, 0], [0, 0, 2.26]], "born_charges_e": [{"site": "K", "mean": 1.17}, {"site": "Na", "mean": 1.28}, {"site": "Cu", "mean": 2.16}, {"site": "F", "mean": -0.96, "tensor": [[-1.46, 0, 0], [0, -0.72, 0], [0, 0, -0.72]]}], "infrared_active_frequencies_cm-1": [118, 235, 300, 509], "permittivity_that_each_adds": [3.02, 0.79, 0.01, 0.42], "other_optical_frequencies_cm-1": [38, 120, 185, 258, 418, 530], "highest_polar_longitudinal_frequency_cm-1": 561}, "structure": {"cell": {"a": 8.187}, "sites": [["K", "8c", 0.25, 0.25, 0.25], ["Na", "4a", 0, 0, 0], ["Cu", "4b", 0.5, 0.5, 0.5], ["F", "24e", 0.2695, 0, 0]], "relaxed_in": "r²SCAN", "starting_structure": "a calculated one from the Materials Project"}, "ground_state": {"method": "r²SCAN", "program": "dft", "energy_above_hull_meV_per_atom": 0, "magnetic_order": "antiferromagnetic"}, "notes_on_the_results": {"notes": ["Of the 4.25 that the ions add to the mean permittivity, 3.02 comes from the vibration at 118 cm⁻¹ (kinetic energy 71% K and 19% F), 0.79 from that at 235 cm⁻¹ (66% Na and 33% F) and 0.42 from that at 509 cm⁻¹ (70% F and 29% Cu). The polar vibrations' mean frequency, weighted by what each adds and taken over inverse squares, is 135 cm⁻¹.", "The lowest optical vibration's kinetic energy is 100% F, and the highest one's 100% F.", "The structure's symmetry forbids piezoelectricity.", "For comparison, the crystal was relaxed again and calculated wholly in PBEsol, with a U of 7 eV on Cu. Its volume there is 1.4% larger. Its gap on the k-mesh is then 1.85 eV. That gives a mean electronic permittivity of 2.55 and no firm static one, with the lowest vibration at 30i cm⁻¹. That relaxation, and any run in PBEsol with phonons or Berry phases, count in this record's times, but not in its values.", "The remaining notes are on the crystal's structure and ground state.", "Without a U, the gap in r²SCAN of a compound with moments on an open d shell can be several times too narrow."]}, "run_times": {"this_property": ["r²SCAN finite-difference Γ-point phonons with their ground state (20 atoms, 64 k-points, spin-polarised): 62 s on 16 vCPUs (AMD EPYC).", "r²SCAN single point with Berry-phase polarisation, 5 runs (20 atoms, 100 k-points, spin-polarised): 13 to 31 s each on 4 vCPUs (AMD EPYC), summing to 1.8 min.", "r²SCAN single point with Berry-phase polarisation, 8 runs (20 atoms, 100 k-points, spin-polarised): 13 to 28 s each on 16 vCPUs (AMD EPYC), summing to 2.4 min.", "HSE06 single point (20 atoms, 3×3×3 k-mesh, spin-polarised): 17 s on 16 vCPUs (AMD EPYC).", "HSE06 DFPT permittivity and Born charges with their ground state (20 atoms, 3×3×3 k-mesh, further k-points of its own for the field's response, spin-polarised): 1.8 min on 32 vCPUs (AMD EPYC).", "PBEsol+U single point, 2 runs (20 atoms, spin-polarised): 10 s (36 k-points) and 19 s (150 k-points) on 4 vCPUs (AMD EPYC).", "PBEsol+U relaxation (20 atoms, 36 k-points, spin-polarised, 5 steps): 16 s on 4 vCPUs (AMD EPYC).", "PBEsol+U single point with band energies, 3 runs (20 atoms, 150 k-points, spin-polarised): from 7 s (bands at 18 k-points) to 26 s (bands at 55 k-points) on 16 vCPUs (AMD EPYC), summing to 50 s.", "PBEsol+U DFPT Γ-point phonons, permittivity and Born charges with their ground state (20 atoms, 64 k-points, further k-points of its own for the field's response, spin-polarised): 74 s on 16 vCPUs (AMD EPYC).", "Together these used 2.7 vCPU-hours."]}}